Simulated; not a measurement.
{"formula": "Ba3SrZn2W2O12", "space_group": "R3m", "property": "point defect", "of": {"defect": "interstitial H"}, "method": {"name": "HSE06 supercell at one k-point, with the atoms held where r²SCAN left them after a search in PBEsol, and corrected for its size", "program": "VASP 6.6.1, with our DFT code for the band gap and the permittivities, and pydefect 0.10.1 for the correction"}, "notes": ["Charges from +1 to −1 were calculated, in a supercell of 60 atoms whose images lie 9.9 Å apart. There, at one mean-value k-point, away from Γ, VASP relaxed eleven defect structures with PBEsol, and then, with r²SCAN, the best at each charge that the defect held. A relaxation stops, often at its first step in the second functional, once it is predicted to gain under 4 meV more in the first or 8 meV in the second, and that gain is counted. One that runs out of steps may have up to 50 meV left. The size correction (after Kumagai and Oba) uses a static permittivity of 34 to 36 by axis.", "Only its likeliest places were calculated, so a lower one may have been missed. Only the nearest neighbours are listed, so longer bonds may be left out.", "The remaining notes are on the crystal's structure and ground state.", "In a wide-gap oxide of Ti, V, Nb, Ta, Mo or W, the gap in r²SCAN is typically 0 to 15% below the measured edge of absorption, by our tests."], "caution": "Some of these results are doubtful; see the notes after them.", "values": {"host_band_gap_eV": 4.48, "stable_charges": [1, 0, -1], "further_charges_may_be_stable": true, "transition_levels": [{"charges": "+1/0", "above_valence_band_eV": 3.9, "below_conduction_band_eV": 0.58}, {"charges": "0/-1", "above_valence_band_eV": 4.45, "below_conduction_band_eV": 0.04}]}, "structure": {"cell": {"a": 5.716, "c": 27.984}, "sites": [["Ba", "3a", 0, 0, 0], ["Ba", "3a", 0, 0, 0.2499], ["Ba", "3a", 0, 0, 0.4997], ["Sr", "3a", 0, 0, 0.7498], ["Zn", "3a", 0, 0, 0.1246], ["Zn", "3a", 0, 0, 0.6251], ["W", "3a", 0, 0, 0.3756], ["W", "3a", 0, 0, 0.8739], ["O", "9b", 0.1576, 0.8424, 0.8339], ["O", "9b", 0.1599, 0.8401, 0.3362], ["O", "9b", 0.1745, 0.8255, 0.0816], ["O", "9b", 0.1748, 0.8252, 0.5806]], "relaxed_in": "r²SCAN", "starting_structure": "a calculated one from the Materials Project"}, "ground_state": {"method": "r²SCAN", "program": "our DFT code", "energy_above_hull_meV_per_atom": 6, "magnetic_order": "none"}, "notes_on_the_results": {"notes": ["VASP then ran HSE06 on four of the defect's structures and on the perfect cell, with the atoms held. Those are the states that were stable in r²SCAN or might become so, and the hybrid hasn't tested any other charge. The valence-band top is the perfect cell's highest level, moved by r²SCAN's step from its k-point to the true top, and the gap of 4.5 eV is HSE06's by our DFT code. These values leave out spin–orbit coupling, which narrows the ground state's gap by 0.09 eV.", "As the Fermi level rises through the gap, the defect's charge goes from +1 to 0, then −1. (+1/0) lies 3.90 eV above the valence-band top and 0.58 eV below the conduction-band bottom. (0/−1) lies 4.45 eV above the valence-band top and 0.04 eV below the conduction-band bottom.", "Counting from the valence-band top, the study from r²SCAN's energies, in the same gap, has (+1/0) at 3.66 eV. That study's energy at a charge of 0 isn't plain r²SCAN's, whose self-interaction tends to spread a carrier. The trapped electron's energy is taken from its orbital, as calculated in the same structure without that carrier.", "At a charge of +1, it has 1 O at 0.98 Å. At a charge of 0, with one unpaired electron and 78% of the atoms' spin on one W, it has 1 O at 0.98 Å. At a charge of −1, it has 1 W at 1.68 Å, 2 O at 1.93 to 1.97 Å and 2 Ba at 2.38 to 2.41 Å.", "With self-interaction taken out, the study in r²SCAN traps an electron 0.82 eV from the conduction-band bottom, at a charge of 0. Methods can differ by half an eV or more on such a carrier, even on one structure.", "No starting structure put a second electron into the first one's distortion, so a state with two may lie lower than any here, which would deepen its level or add one.", "The level (0/−1) lies so near the conduction-band bottom that the charge −1 may not be stable. In the study in r²SCAN, the last electron at a charge of −1 is bound hardly more deeply, if at all, than one that traps itself in the perfect crystal, which gains 0.46 eV with its self-interaction avoided. So it may belong or pass to the host, and that charge may not be stable. In such a compound of W, HSE06's gap may be too wide as well as too narrow, and the levels' depths err with it."], "on_the_method": {"known_error": "This sort of defect wasn't checked systematically, but donors' levels deeper than 0.1 eV were 0.3 eV from measured ones on average, and anion vacancies' 0.5 eV."}}, "run_times": {"this_property": ["Our DFT code, r²SCAN single point (20 atoms, 32 k-points): 15 s on 4 vCPUs (Intel Xeon).", "Our DFT code, HSE06 single point with band energies (20 atoms, 25 k-points, bands at 3 k-points): 63 s on 16 vCPUs (AMD EPYC).", "Our DFT code, r²SCAN single point with band energies (20 atoms, 108 k-points, bands at 4 k-points): 24 s on 4 vCPUs (Intel Xeon).", "Our DFT code, r²SCAN DFPT Γ-point phonons, permittivity and Born charges with their ground state (20 atoms, 32 k-points, further k-points of its own for the field's response): 41 s on 16 vCPUs (AMD EPYC).", "pydefect, finite-size charge corrections, 19 runs: 2 to 4 s each on 4 vCPUs, summing to 54 s.", "Its runs, timed or not, include those on the perfect crystal, and the semilocal search for the defect's structures."]}}